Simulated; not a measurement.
{"formula": "Ba3AlF9", "space_group": "Pnma", "property": "point defect", "of": {"defect": "Al vacancy"}, "method": {"name": "r²SCAN supercell at one k-point, searched from several starting structures in PBEsol, corrected for its size, and set against HSE06's band edges", "program": "VASP 6.6.1, with our DFT code for the band edges and the permittivity, and pydefect 0.10.1 for the correction"}, "notes": ["Charges from +1 to −3 were calculated, in a supercell of 104 atoms whose images lie 11.1 Å apart. There, at one mean-value k-point, away from Γ, VASP relaxed 40 defect structures with PBEsol, and then, with r²SCAN, the best at each charge that the defect held. A relaxation stops, often at its first step in the second functional, once it is predicted to gain under 4 meV more in the first or 8 meV in the second, and that gain is counted. One that runs out of steps may have up to 50 meV left. The size correction (after Kumagai and Oba) uses a static permittivity of 8 to 55 by axis.", "Only the nearest neighbours are listed, so longer bonds may be left out.", "The remaining notes are on the crystal's structure and ground state.", "The gap of a halide in r²SCAN is typically 25 to 35% too narrow, by our tests."], "caution": "Some of these results are doubtful; see the notes after them.", "values": {"stable_charges": null, "transition_levels": null, "formation_energy_with_fermi_level_at_valence_band_top_eV": null, "formation_energy_with_fermi_level_in_mid_gap_eV": null}, "structure": {"cell": {"a": 10.072, "b": 5.543, "c": 14.835}, "sites": [["Ba", "4c", 0.053, 0.25, 0.1015], ["Ba", "4c", 0.1699, 0.25, 0.5429], ["Ba", "4c", 0.2653, 0.25, 0.8202], ["Al", "4c", 0.4788, 0.25, 0.1682], ["F", "4c", 0.1381, 0.25, 0.275], ["F", "4c", 0.3281, 0.25, 0.1011], ["F", "4c", 0.3601, 0.25, 0.6523], ["F", "8d", 0.0458, 0.0179, 0.4071], ["F", "8d", 0.0812, 0.5192, 0.7413], ["F", "8d", 0.1491, 0.0032, 0.9567]], "relaxed_in": "r²SCAN", "starting_structure": "a measured one from the Crystallography Open Database"}, "ground_state": {"method": "r²SCAN", "program": "our DFT code", "energy_above_hull_meV_per_atom": 8, "magnetic_order": "none"}, "notes_on_the_results": {"notes": ["The band edges are HSE06's, by our DFT code, 8.9 eV apart. Aligned by the mean electrostatic potential, HSE06's valence-band top lies 1.06 eV below r²SCAN's, and its conduction-band bottom 0.29 eV above r²SCAN's, whose gap is 7.61 eV with the supercell's settings. Unless it is said below, a deep level stays put while those edges move, so its depth changes by that edge's shift.", "The defect's levels aren't settled, since at a charge of +1, 0 and −1 a run didn't finish or didn't settle.", "The study goes on without counting those runs of the defect, so none of the numbers below is settled. That leaves no calculated state at a charge of +1 and −1, though one there may be stable. It may lie far lower, so any formation energy below may be far too high, and any charge beyond those that were calculated is a guess. As the Fermi level rises through the gap, the defect's charge goes from 0 to −2, then −3. (0/−2) isn't settled: at a charge of −1, a state that holds its hole may be missing. Whatever that state's energy, the charges 0 and −2 cross 1.39 eV above the valence-band top and 7.56 eV below the conduction-band bottom. The charge of 0 may not be stable at all, since the state at a charge of −1 may lie lower. (−2/−3) lies 1.71 eV above the valence-band top and 7.24 eV below the conduction-band bottom.", "At a charge of −3, its 6 nearest F (at first 1.78 to 1.83 Å away) move by 0.2 to 0.7 Å outwards. At a charge of −2, with one unpaired electron and 81% of the atoms' spin on three F, its 6 nearest F (at first 1.78 to 1.83 Å away) move by 0.1 to 0.5 Å outwards. At a charge of 0, with one unpaired electron and 56% of the atoms' spin on two F, one F atom nearby moves 2.4 Å, and then has 1 F at 1.61 Å.", "Formation energy, not settled: −3.90 eV with the Fermi level in mid-gap (5.04 eV at the valence-band top and −17.32 eV at the conduction-band bottom), under the conditions of growth that favour the defect most, with a chemical potential, counted from the element at 0 K, of −12.82 eV for Al, in equilibrium with F₂ gas at 1000 K and 1 bar, solid BaF₂ from the Materials Project and solid Ba₃Al₂F₁₂ from the Materials Project. Under the conditions that favour it least, it costs 12.82 eV more. Where the energy is below zero, the defect would form until it had moved the Fermi level. These energies put the crystal 8 meV per atom above its competing phases of other formulas, which is within the functional's error, so it is taken as level with them, which narrows the chemical potentials' range or fixes them.", "At a charge of −2 the defect can capture an electron from the conduction-band bottom, which frees 7.24 eV. Its luminescence isn't settled, since its levels aren't, so these numbers are only for information. The atoms then move, by 8.0 amu^½ Å in mass-weighted distance, and give 1.46 eV to phonons, so the emission peaks at 5.79 eV. Of that relaxation, 0.65 eV is the correction for the cell's size, mostly for the ions' polarisation beyond it. The motion and its forces are only those within the cell. By the forces that set off that motion, the phonons' mean energy is 32 meV, and so the Huang–Rhys factor is 45. That makes the band 0.51 eV wide at half its height in the cold, and 0.69 eV at 300 K. The two states' parabolas cross 5.7 eV up, which is the classical barrier to capture without light. Any error in HSE06's gap passes into these energies.", "At a charge of +1, 0 and −1 at least one starting structure didn't settle, or rearranged the whole cell, and is left out. At a charge of −1 or above, the vacancy's holes can bond the anions around it in many ways. So further starting structures brought those anions together, or moved one towards the empty site. The most promising new structures, if any, were also relaxed in r²SCAN, and count where it finds them clearly lower. A still lower one isn't ruled out."], "on_the_method": {"known_error": "This sort of defect wasn't checked systematically, but donors' levels deeper than 0.1 eV were 0.4 eV from measured ones on average, and anion vacancies' 0.6 eV; formation energies were 0.5 eV off for Schottky and Frenkel pairs, nearly all in halides, and a like calculation of neutral oxygen vacancies was 0.8 eV off."}}, "run_times": {"this_property": ["Our DFT code, r²SCAN single point (52 atoms, 12 k-points): 26 s on 4 vCPUs (AMD EPYC).", "Our DFT code, HSE06 single point (52 atoms, 8 k-points): 2.5 min on 32 vCPUs (AMD EPYC).", "Our DFT code, r²SCAN single point with band energies (52 atoms, 30 k-points, bands at 4 k-points): 21 s on 16 vCPUs (AMD EPYC).", "Our DFT code, r²SCAN DFPT Γ-point phonons, permittivity and Born charges with their ground state (52 atoms, 12 k-points, further k-points of its own for the field's response): 3.6 min on 16 vCPUs (AMD EPYC).", "pydefect, finite-size charge corrections, 32 runs: 2 to 5 s each on 4 vCPUs, summing to 99 s.", "Its runs, timed or not, include those on the perfect crystal, and any on an element, but not those behind its hull of competing phases."]}}